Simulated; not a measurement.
{"formula": "KAgMnBr4", "space_group": "P2_1/m", "property": "effective masses", "method": {"name": "r²SCAN+U+rVV10 without spin–orbit coupling or phonons, as the bare bands' conductivity masses, averaged over each edge's carriers at 300 K", "program": "The DFT code and BoltzTraP2 26.3.1", "known_error": "We have no test on magnets, whose masses depend strongly on the functional and the U."}, "notes": ["A carrier's mass is the harmonic mean over directions.", "The distance to the next band is the least at one k-point, among the states within 0.1 eV of the edge.", "The moments are held in their order, which a real crystal may have lost at 300 K. Another order, even of nearly the same energy, can halve or double a heavy mass.", "Values are capped at 50 mₑ. A heavier mass is only rough, and the interpolation's noise can make it far too light.", "These masses can depend strongly on the U, and with the same U two codes differed by a quarter in one of our tests. Real carriers in such a crystal may hop as small polarons, which are left out.", "Coordinates of k are in the reciprocal axes of the conventional cell.", "The remaining notes are on the crystal's structure and ground state.", "In our tests on five chlorides and bromides, the gap in r²SCAN with a U was up to 1.5 eV too narrow.", "r²SCAN+U+rVV10 can choose the wrong magnetic order, or give one to a crystal that really has none."], "values": {"electron_mass_mₑ": 0.38, "electron_masses_by_direction_mₑ": {"along b": 0.36, "at 17° from a": 0.37, "at 17° from the normal to the ab plane": 0.4}, "electron_density_of_states_mass_mₑ": 0.37, "effective_density_of_conduction_states_at_300_K_per_cm3": 5.6e+18, "conduction_bottom_at": "Γ", "distance_to_the_next_conduction_band_of_its_spin_eV": 0.59, "hole_mass_mₑ": 1.9, "hole_masses_by_direction_mₑ": {"along b": 0.65, "at 7° from [10−1]": "over 50", "at 24° from [101]": "over 50"}, "hole_density_of_states_mass_mₑ": 6.8, "effective_density_of_valence_states_at_300_K_per_cm3": 4.4e+20, "valence_top_at": "zone-boundary point k = (0, 0, 0.5)", "distance_to_the_next_valence_band_of_its_spin_eV": 0.2}, "structure": {"cell": {"a": 6.545, "b": 7.396, "c": 8.855, "beta": 104.01}, "sites": [["K", "2e", 0.2162, 0.25, 0.0522], ["Ag", "2e", 0.1729, 0.25, 0.5274], ["Mn", "2e", 0.7652, 0.25, 0.6717], ["Br", "2e", 0.513, 0.25, 0.4118], ["Br", "2e", 0.6303, 0.25, 0.9099], ["Br", "4f", 0.0407, -0.0012, 0.7211]], "relaxed_in": "r²SCAN+U+rVV10 (U = 1.7 eV on Mn)", "starting_structure": "a calculated one from the Alexandria database"}, "ground_state": {"method": "r²SCAN+U+rVV10", "program": "dft", "energy_above_hull_meV_per_atom": 70, "magnetic_order": "antiferromagnetic"}, "notes_on_the_results": {"notes": ["The valence band comes within 0.02 eV of its top at Γ too.", "Holes, whose edge lies at the zone-boundary point k = (0, 0, 0.5): 0.65 mₑ along b, 120 at 7° from [10−1] and 220 at 24° from [101], with a harmonic mean of 1.93. Their band comes within 0.02 eV of that edge at Γ, where the gap counts as direct. Their density-of-states mass, with all bands and valleys, is 6.77 mₑ. At the edge's own wavevector, the next band of its spin lies 0.27 eV lower. Among the states within 0.1 eV of the edge, that vertical distance falls to about 0.20 eV."]}, "run_times": {"this_property": ["r²SCAN+U+rVV10 single point with band energies, 6 runs (14 atoms, 90 k-points, spin-polarised): from 38 s (bands at 48 k-points) to 3.2 min (bands at 320 k-points) on 16 vCPUs (Intel Xeon), summing to 13 min.", "BoltzTraP2, band interpolation and Boltzmann transport (14 atoms, 8 bands, 597 irreducible k-points): 23 s on 4 vCPUs (AMD EPYC).", "Together these used 3.5 vCPU-hours."]}}